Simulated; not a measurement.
{"formula": "Li3RhH6", "space_group": "Pnma", "property": "elastic stiffness", "method": {"name": "r²SCAN, from the stresses under small strains with the atoms relaxed, at 0 K", "program": "dft", "known_error": "In our tests of r²SCAN on semiconductors and insulators without moments, the bulk modulus was typically 6% from the measured one (167 crystals), and the shear modulus 4%, mostly too high (57)."}, "notes": ["The remaining notes are on the crystal's structure and ground state.", "The gap in r²SCAN is typically 20 to 30% too narrow, by our tests."], "caution": "Some of these results are doubtful; see the notes after them.", "structure": {"cell": {"a": 8.43, "b": 4.729, "c": 8.467}, "sites": [["Li", "4c", 0.0427, 0.25, 0.1299], ["Li", "4c", 0.2236, 0.25, 0.7479], ["Li", "4c", 0.3995, 0.25, 0.0229], ["Rh", "4c", 0.2258, 0.25, 0.3967], ["H", "4c", 0.1171, 0.25, 0.5578], ["H", "4c", 0.3286, 0.25, 0.2345], ["H", "8d", 0.106, 0.0079, 0.3244], ["H", "8d", 0.1546, 0.5037, 0.9665]], "relaxed_in": "r²SCAN", "starting_structure": "a calculated one from the Materials Project"}, "values": {"bulk_modulus_GPa": null, "shear_modulus_GPa": null, "young_modulus_GPa": null, "poisson_ratio": null, "elastically_stable": null, "elastic_constants_GPa": null, "density_g_per_cm3": 2.55}, "ground_state": {"method": "r²SCAN", "program": "dft", "energy_above_hull_meV_per_atom": 0, "magnetic_order": "none"}, "notes_on_the_results": {"notes": ["A strain of about 1% moves atoms by up to 0.45 Å, and that cell ends about 2 meV per atom below the relaxed crystal. So the crystal is unstable, or only a small barrier keeps it from a lower structure, and there are no reliable elastic constants. Atoms of the site H4, counting that element's sites in the structure's order, move furthest, one of them roughly along [011], under the strain ε₃ = −1%, ε₆ = +1.5% (x along a and y in the plane of a and b).", "A linear fit to the stresses all the same gives, in GPa, C₁₁ = 77.7, C₁₂ = 7.1, C₁₃ = 21.2, C₂₂ = 91.0, C₂₃ = 21.3, C₃₃ = 77.4, C₄₄ = 28.1, C₅₅ = 22.3, C₆₆ = 4.1 (atoms relaxed under strains of about 1%, x along a and y in the plane of a and b). Hill's mean of those gives a bulk modulus of 38.3 GPa and a shear modulus of 18.4 GPa. These numbers may be far off, and don't count as results.", "That fit includes the lower structure's stress, so its numbers aren't this crystal's."]}, "run_times": {"this_property": ["r²SCAN relaxation in a fixed cell for the elastic constants, 6 runs (40 atoms, 54 k-points): from 13 s (4 steps) to 20 s (7 steps) on 16 vCPUs (AMD EPYC), summing to 1.8 min."]}}